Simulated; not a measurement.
{"material": "Zr₂Rh on AlSb(001)", "family": "metallic compounds on III–V and II–VI semiconductors", "design": {"semiconductor": "AlSb", "face": "(001)", "contact": "Zr2Rh"}, "name": "Zr₂Rh on AlSb(001)", "semiconductor": "AlSb", "semiconductor_face": "(001)", "contact": "Zr2Rh", "contact_structure": "relaxed from COD 1524522", "contact_space_group": "I4/mcm", "spin": "none, so any magnetic order is left out", "terminating_element": null, "segregated_element": null, "method": "Periodic cells of alternating semiconductor and contact, each with two interfaces and its own orientation of the contact, which takes the strain. The learned potential PET-MAD chose each cell's endings and arrangement. Our DFT code then relaxed all but the semiconductor's middle in r²SCAN (PAW, 480 eV). A barrier joins r²SCAN's Fermi level to the bulk's HSE06 band edges through the electrostatic potential in that middle, with spin–orbit coupling in the valence edge. It and the interface energy are means of the cell's two interfaces. The interface energy is against the bulk semiconductor and the strained contact, whose strain energy is the learned potential's, at the chemical potentials given, which are in the middle of any range that is left free, and against the pure element for any added atoms. That with no reservoir has each cell at the potentials that favour it least, of those that the two crystals allow. A relaxation has settled once its forces are under 0.12 eV/Å and the next step promises under 0.03 eV, or once they are under 0.35 eV/Å and two steps have gained under 0.03 eV.", "check_against_measurements": {"summary": "This method failed its comparison with measurements on such contacts. Against 47 published barriers of cleanly laid contacts on III–V crystals, nearly all pure metals and two on an antimony-covered face, it was 0.30 eV off (root mean square), and 0.19 eV too low on average. The difference between two contacts on one crystal was 0.22 eV off, which is worse than the 0.17 eV of predicting none, though the difference between two semiconductors under one metal did beat that. These compounds, the ordered alloys and interface energies are unchecked. So these values are this method's, and aren't known to be a real contact's.", "properties": {}}, "notes": ["every interface is clean and at 0 K; the search lets the outer 3 to 4 Å of each crystal mix, which for a reactive metal can take up most or all of the contact, as that may be only 11 Å thick", "the search is short and can miss the lowest arrangement, and the barriers have no image lowering or band bending", "the k-mesh is shifted to leave out the zone's centre, so states at a band's very edge aren't sampled; a negative barrier means that the Fermi level lies in the band, and its size is rough", "VASP supplied the band edges' small steps from the k-mesh to the true extrema, and the spin–orbit shift"], "caution": "Some of these results are doubtful; see the notes after them.", "electron_barrier_eV": 0.81, "hole_barrier_eV": 0.76, "hse06_band_gap_eV": 1.57, "interface_energy_J_per_m2": 0.1, "interface_energy_with_no_reservoir_J_per_m2": 0.36, "values_are": "means over the cells", "cells_without_a_result": 0, "barrier_standard_error_eV": 0.08, "barrier_standard_error_is": "from the 0.14 eV by which such a contact's cells usually scatter", "chemical_potentials_against_the_elements_eV": {"Al": -0.27, "Sb": -0.27, "Zr": -0.44, "Rh": -0.89}, "cells": [{"contact_face": "(101)", "contact_strains_percent": [1.5, 1.0], "area_angstrom2": 114.6, "formula": "Al48Rh25Sb53Zr46", "electron_barrier_eV": 0.91, "hole_barrier_eV": 0.66, "interface_energy_J_per_m2": 0.1, "k_mesh": [4, 2, 1], "largest_force_eV_per_angstrom": 0.068, "relaxation_settled": true, "thickest_mixed_layer_angstrom": 2.4, "contact_atoms": 71, "contact_atoms_over_3.6_angstrom_from_the_semiconductors": 32, "structure_from_the_learned_potential": {"lattice_angstrom": [[8.74, 0.0, 0.0], [0.0, 13.11, 0.0], [1.164, -5.628, 37.313]], "species": ["Zr", "Zr", "Zr", "Zr", "Rh", "Rh", "Rh", "Rh", "Zr", "Zr", "Zr", "Zr", "Zr", "Zr", "Zr", "Zr", "Rh", "Rh", "Rh", "Zr", "Zr", "Zr", "Zr", "Rh", "Sb", "Sb", "Sb", "Sb", "Al", "Al", "Al", "Sb", "Al", "Al", "Zr", "Rh", "Al", "Sb", "Sb", "Sb", "Sb", "Sb", "Sb", "Al", "Al", "Al", "Al", "Al", "Al", "Sb", "Sb", "Sb", "Sb", "Sb", "Sb", "Al", "Al", "Al", "Al", "Al", "Al", "Sb", "Sb", "Sb", "Sb", "Sb", "Sb", "Al", "Al", "Al", "Al", "Al", "Al", "Sb", "Sb", "Sb", "Sb", "Sb", "Sb", "Al", "Al", "Al", "Al", "Al", "Al", "Sb", "Sb", "Sb", "Sb", "Sb", "Sb", "Al", "Al", "Al", "Al", "Al", "Al", "Sb", "Sb", "Sb", "Sb", "Sb", "Sb", "Al", "Al", "Al", "Al", "Al", "Al", "Sb", "Sb", "Sb", "Sb", "Sb", "Sb", "Al", "Al", "Al", "Al", "Al", "Zr", "Sb", "Al", "Zr", "Sb", "Zr", "Zr", "Sb", "Sb", "Sb", "Rh", "Rh", "Zr", "Sb", "Rh", "Rh", "Zr", "Zr", "Zr", "Zr", "Zr", "Rh", "Rh", "Rh", "Rh", "Zr", "Zr", "Zr", "Zr", "Zr", "Zr", "Zr", "Rh", "Rh", "Rh", "Rh", "Zr", "Zr", "Zr", "Zr", "Zr", "Zr", "Zr", "Zr", "Rh", "Rh", "Rh", "Rh", "Zr", "Zr", "Zr", "Zr"], "cartesian_positions_angstrom": [[0.642, 7.075, -16.98], [5.087, 3.794, -16.869], [0.622, 0.522, -16.794], [5.015, 10.29, -16.634], [2.529, 4.913, -16.566], [6.757, 8.192, -16.484], [6.739, 1.514, -16.428], [2.414, 11.4, -16.305], [8.545, 3.746, -16.333], [4.227, 7.103, -16.184], [8.543, 10.287, -16.16], [4.145, 0.416, -16.079], [2.451, 2.728, -14.851], [6.94, 5.996, -14.883], [6.775, 12.35, -14.8], [2.519, 9.307, -14.619], [8.742, 8.097, -14.453], [4.442, 4.823, -14.301], [8.614, 1.461, -14.264], [1.683, 6.036, -14.257], [6.028, 2.586, -14.099], [1.626, 12.578, -14.0], [6.077, 9.163, -13.791], [4.238, 11.29, -13.814], [8.633, 3.985, -13.358], [4.084, 7.213, -13.093], [8.648, 10.472, -13.06], [3.988, 0.868, -13.028], [3.17, 3.987, -12.427], [7.868, 0.084, -12.376], [5.988, 4.922, -12.287], [7.956, 6.917, -12.116], [5.86, 11.431, -11.885], [2.876, 10.726, -11.768], [1.257, 1.961, -11.722], [7.33, 2.389, -11.626], [1.872, 6.48, -11.373], [6.456, 9.049, -10.372], [2.143, 12.831, -10.106], [2.178, 8.758, -10.058], [6.573, 0.336, -9.998], [2.236, 4.201, -9.886], [6.512, 4.166, -9.838], [8.635, 8.921, -8.676], [4.405, 8.708, -8.615], [4.293, -0.029, -8.534], [0.021, 13.047, -8.479], [8.72, 4.448, -8.4], [4.366, 4.275, -8.32], [4.355, 2.077, -6.892], [4.388, 6.573, -6.972], [4.398, 10.88, -7.005], [0.016, 2.181, -6.967], [-0.013, 6.712, -7.02], [-0.022, 10.92, -6.923], [6.555, 10.925, -5.408], [6.555, 2.185, -5.408], [6.555, 6.555, -5.408], [2.185, 10.925, -5.408], [2.185, 2.185, -5.408], [2.185, 6.555, -5.408], [6.555, 0.0, -3.863], [6.555, 4.37, -3.863], [6.555, 8.74, -3.863], [2.185, 0.0, -3.863], [2.185, 4.37, -3.863], [2.185, 8.74, -3.863], [0.0, 8.74, -2.318], [0.0, 13.11, -2.318], [0.0, 4.37, -2.318], [4.37, 8.74, -2.318], [4.37, 13.11, -2.318], [4.37, 4.37, -2.318], [0.0, 10.925, -0.772], [0.0, 2.185, -0.772], [0.0, 6.555, -0.772], [4.37, 10.925, -0.772], [4.37, 2.185, -0.772], [4.37, 6.555, -0.772], [2.185, 6.555, 0.772], [2.185, 10.925, 0.772], [2.185, 2.185, 0.772], [6.555, 6.555, 0.772], [6.555, 10.925, 0.772], [6.555, 2.185, 0.772], [2.185, 8.74, 2.318], [2.185, 0.0, 2.318], [2.185, 4.37, 2.318], [6.555, 8.74, 2.318], [6.555, 0.0, 2.318], [6.555, 4.37, 2.318], [4.37, 4.37, 3.863], [4.37, 8.74, 3.863], [4.37, 13.11, 3.863], [0.0, 4.37, 3.863], [0.0, 8.74, 3.863], [0.0, 13.11, 3.863], [4.37, 6.555, 5.408], [4.37, 10.925, 5.408], [4.37, 2.185, 5.408], [0.0, 6.555, 5.408], [0.0, 10.925, 5.408], [0.0, 2.185, 5.408], [6.533, 2.098, 6.996], [6.567, 6.529, 7.028], [6.568, 10.857, 6.91], [2.177, 2.158, 6.925], [2.208, 6.493, 6.911], [2.166, 10.998, 6.965], [2.155, 8.725, 8.308], [6.299, 12.959, 8.487], [2.51, 4.306, 8.485], [6.592, 8.752, 8.574], [6.628, 4.284, 8.611], [1.385, 0.148, 8.535], [3.763, 12.228, 9.184], [4.259, 9.549, 9.664], [0.322, 4.366, 9.872], [0.148, 9.088, 9.993], [4.428, 4.326, 10.437], [7.942, 0.181, 10.906], [0.243, 6.687, 11.254], [1.428, 11.299, 11.333], [2.542, 0.717, 11.326], [5.274, 1.576, 11.528], [4.726, 11.636, 11.681], [6.994, 4.554, 11.828], [0.515, 2.576, 12.053], [3.658, 8.565, 12.22], [7.446, 10.777, 12.292], [4.838, 5.789, 12.392], [0.828, 9.111, 12.425], [6.661, 7.845, 12.683], [2.492, 4.906, 13.396], [2.683, 11.355, 13.495], [7.039, 1.871, 13.465], [0.724, 0.052, 13.899], [5.012, 3.561, 14.128], [0.631, 6.898, 14.261], [5.14, 10.12, 14.396], [4.217, 0.386, 14.31], [2.33, 2.316, 14.251], [6.768, 5.763, 14.509], [6.742, 12.285, 14.445], [2.398, 8.97, 14.698], [8.549, 3.667, 14.805], [4.188, 6.924, 14.948], [8.594, 10.049, 14.945], [2.562, 11.245, 16.251], [6.888, 7.96, 16.3], [2.537, 4.63, 16.379], [6.85, 1.361, 16.118], [4.259, 2.404, 16.463], [0.012, 12.391, 16.482], [4.291, 9.09, 16.73], [-0.116, 5.745, 16.668], [1.672, 1.425, 16.735], [6.16, 11.283, 17.01], [1.657, 7.939, 17.064], [5.977, 4.7, 16.976], [4.374, 0.368, 18.308], [-0.045, 10.126, 18.34], [4.337, 6.817, 18.411], [-0.046, 3.53, 18.291], [6.109, 2.493, 18.647], [1.84, 12.373, 18.596], [6.108, 8.989, 18.792], [1.752, 5.699, 18.804], [3.611, 3.61, 19.131], [7.911, 0.308, 18.995], [3.542, 10.121, 19.107], [7.84, 6.809, 19.152]]}, "structure_relaxed_in_r2scan": {"lattice_angstrom": [[8.74, 0.0, 0.0], [0.0, 13.11, 0.0], [1.137, -5.69, 37.317]], "species": ["Zr", "Zr", "Zr", "Zr", "Rh", "Rh", "Rh", "Rh", "Zr", "Zr", "Zr", "Zr", "Zr", "Zr", "Zr", "Zr", "Rh", "Rh", "Rh", "Zr", "Zr", "Zr", "Zr", "Rh", "Sb", "Sb", "Sb", "Sb", "Al", "Al", "Al", "Sb", "Al", "Al", "Zr", "Rh", "Al", "Sb", "Sb", "Sb", "Sb", "Sb", "Sb", "Al", "Al", "Al", "Al", "Al", "Al", "Sb", "Sb", "Sb", "Sb", "Sb", "Sb", "Al", "Al", "Al", "Al", "Al", "Al", "Sb", "Sb", "Sb", "Sb", "Sb", "Sb", "Al", "Al", "Al", "Al", "Al", "Al", "Sb", "Sb", "Sb", "Sb", "Sb", "Sb", "Al", "Al", "Al", "Al", "Al", "Al", "Sb", "Sb", "Sb", "Sb", "Sb", "Sb", "Al", "Al", "Al", "Al", "Al", "Al", "Sb", "Sb", "Sb", "Sb", "Sb", "Sb", "Al", "Al", "Al", "Al", "Al", "Al", "Sb", "Sb", "Sb", "Sb", "Sb", "Sb", "Al", "Al", "Al", "Al", "Al", "Zr", "Sb", "Al", "Zr", "Sb", "Zr", "Zr", "Sb", "Sb", "Sb", "Rh", "Rh", "Zr", "Sb", "Rh", "Rh", "Zr", "Zr", "Zr", "Zr", "Zr", "Rh", "Rh", "Rh", "Rh", "Zr", "Zr", "Zr", "Zr", "Zr", "Zr", "Zr", "Rh", "Rh", "Rh", "Rh", "Zr", "Zr", "Zr", "Zr", "Zr", "Zr", "Zr", "Zr", "Rh", "Rh", "Rh", "Rh", "Zr", "Zr", "Zr", "Zr"], "cartesian_positions_angstrom": [[0.672, 7.084, -16.973], [5.104, 3.796, -16.856], [0.621, 0.548, -16.796], [5.082, 10.259, -16.676], [2.512, 4.92, -16.576], [6.793, 8.103, -16.565], [6.759, 1.536, -16.382], [2.462, 11.387, -16.36], [8.574, 3.766, -16.295], [4.241, 7.081, -16.188], [8.574, 10.298, -16.173], [4.2, 0.464, -16.096], [2.5, 2.706, -14.85], [6.986, 5.932, -14.886], [6.768, 12.299, -14.796], [2.591, 9.295, -14.708], [8.694, 8.124, -14.452], [4.456, 4.795, -14.339], [8.67, 1.446, -14.261], [1.644, 6.058, -14.277], [6.092, 2.592, -14.047], [1.677, 12.551, -14.089], [6.114, 9.153, -13.883], [4.227, 11.28, -13.808], [8.667, 3.968, -13.329], [4.111, 7.224, -13.153], [8.695, 10.48, -13.103], [4.015, 0.835, -13.055], [3.013, 4.18, -12.492], [7.916, 0.055, -12.397], [5.893, 5.03, -12.28], [7.957, 6.914, -12.136], [5.894, 11.392, -11.922], [2.826, 10.783, -11.794], [1.39, 1.909, -11.772], [7.393, 2.324, -11.597], [1.866, 6.503, -11.397], [6.472, 9.094, -10.358], [2.153, 12.845, -10.042], [2.193, 8.768, -10.064], [6.571, 0.271, -10.019], [2.195, 4.191, -9.896], [6.453, 4.121, -9.892], [8.643, 8.899, -8.672], [4.42, 8.714, -8.609], [4.306, -0.014, -8.507], [0.009, 13.036, -8.457], [8.669, 4.424, -8.451], [4.337, 4.279, -8.341], [4.353, 2.099, -6.881], [4.385, 6.566, -6.97], [4.397, 10.886, -6.988], [0.007, 2.182, -6.964], [-0.021, 6.679, -7.026], [-0.022, 10.9, -6.909], [6.555, 10.925, -5.408], [6.555, 2.185, -5.408], [6.555, 6.555, -5.408], [2.185, 10.925, -5.408], [2.185, 2.185, -5.408], [2.185, 6.555, -5.408], [6.555, 0.0, -3.863], [6.555, 4.37, -3.863], [6.555, 8.74, -3.863], [2.185, 0.0, -3.863], [2.185, 4.37, -3.863], [2.185, 8.74, -3.863], [0.0, 8.74, -2.318], [0.0, 13.11, -2.318], [0.0, 4.37, -2.318], [4.37, 8.74, -2.318], [4.37, 13.11, -2.318], [4.37, 4.37, -2.318], [0.0, 10.925, -0.772], [0.0, 2.185, -0.772], [0.0, 6.555, -0.772], [4.37, 10.925, -0.772], [4.37, 2.185, -0.772], [4.37, 6.555, -0.772], [2.185, 6.555, 0.772], [2.185, 10.925, 0.772], [2.185, 2.185, 0.772], [6.555, 6.555, 0.772], [6.555, 10.925, 0.772], [6.555, 2.185, 0.772], [2.185, 8.74, 2.318], [2.185, 0.0, 2.318], [2.185, 4.37, 2.318], [6.555, 8.74, 2.318], [6.555, 0.0, 2.318], [6.555, 4.37, 2.318], [4.37, 4.37, 3.863], [4.37, 8.74, 3.863], [4.37, 13.11, 3.863], [0.0, 4.37, 3.863], [0.0, 8.74, 3.863], [0.0, 13.11, 3.863], [4.37, 6.555, 5.408], [4.37, 10.925, 5.408], [4.37, 2.185, 5.408], [0.0, 6.555, 5.408], [0.0, 10.925, 5.408], [0.0, 2.185, 5.408], [6.55, 2.145, 6.973], [6.57, 6.556, 7.029], [6.575, 10.874, 6.918], [2.183, 2.15, 6.95], [2.209, 6.523, 6.916], [2.154, 11.036, 6.95], [2.236, 8.777, 8.318], [6.418, 13.03, 8.43], [2.503, 4.342, 8.488], [6.628, 8.77, 8.578], [6.636, 4.321, 8.599], [1.539, 0.097, 8.6], [3.982, 12.315, 9.32], [4.328, 9.557, 9.755], [0.3, 4.409, 9.87], [0.203, 9.04, 9.992], [4.462, 4.544, 10.39], [7.785, 0.16, 11.043], [0.161, 6.701, 11.304], [1.286, 11.271, 11.405], [2.517, 0.628, 11.432], [5.195, 1.562, 11.558], [4.616, 11.569, 11.9], [7.006, 4.52, 11.931], [0.49, 2.533, 12.016], [3.597, 8.493, 12.264], [7.385, 10.692, 12.298], [4.805, 5.814, 12.441], [0.841, 9.101, 12.464], [6.581, 7.784, 12.79], [2.478, 4.903, 13.457], [2.56, 11.241, 13.532], [7.012, 1.893, 13.489], [0.712, 0.03, 13.961], [4.971, 3.559, 14.184], [0.597, 6.871, 14.289], [5.106, 10.051, 14.469], [4.261, 0.357, 14.411], [2.308, 2.28, 14.245], [6.73, 5.659, 14.578], [6.723, 12.287, 14.357], [2.373, 8.919, 14.74], [8.563, 3.602, 14.824], [4.163, 6.909, 15.024], [8.527, 10.028, 14.994], [2.498, 11.231, 16.286], [6.872, 7.942, 16.322], [2.488, 4.69, 16.416], [6.823, 1.337, 16.147], [4.235, 2.396, 16.483], [-0.008, 12.425, 16.446], [4.233, 9.064, 16.782], [-0.152, 5.688, 16.712], [1.692, 1.444, 16.777], [6.13, 11.24, 16.985], [1.565, 7.972, 17.126], [5.948, 4.721, 17.036], [4.37, 0.281, 18.272], [-0.108, 10.132, 18.399], [4.291, 6.826, 18.433], [-0.072, 3.484, 18.284], [6.072, 2.446, 18.651], [1.799, 12.371, 18.612], [6.067, 8.963, 18.834], [1.712, 5.69, 18.84], [3.588, 3.563, 19.102], [7.889, 0.233, 18.958], [3.483, 10.106, 19.138], [7.808, 6.788, 19.168]]}}, {"contact_face": "(110)", "contact_strains_percent": [3.0, -4.8], "area_angstrom2": 76.4, "formula": "Al37Rh24Sb33Zr40", "electron_barrier_eV": 0.76, "hole_barrier_eV": 0.81, "interface_energy_J_per_m2": 0.04, "rough_electron_barriers_at_the_semiconductors_upper_and_lower_faces_from_the_field_in_its_middle_eV": [0.64, 0.87], "k_mesh": [4, 4, 1], "largest_force_eV_per_angstrom": 0.111, "relaxation_settled": true, "thickest_mixed_layer_angstrom": 0.3, "contact_atoms": 64, "contact_atoms_over_3.6_angstrom_from_the_semiconductors": 36, "structure_from_the_learned_potential": {"lattice_angstrom": [[-8.74, 0.0, 0.0], [-4.37, -8.74, 0.0], [0.284, -2.213, 42.229]], "species": ["Zr", "Zr", "Zr", "Zr", "Zr", "Zr", "Zr", "Zr", "Zr", "Rh", "Rh", "Rh", "Rh", "Al", "Al", "Al", "Rh", "Rh", "Al", "Al", "Sb", "Sb", "Sb", "Sb", "Al", "Al", "Al", "Al", "Sb", "Sb", "Sb", "Sb", "Al", "Al", "Al", "Al", "Sb", "Sb", "Sb", "Sb", "Al", "Al", "Al", "Al", "Sb", "Sb", "Sb", "Sb", "Al", "Al", "Al", "Al", "Sb", "Sb", "Sb", "Sb", "Al", "Al", "Al", "Al", "Sb", "Sb", "Sb", "Sb", "Al", "Al", "Al", "Al", "Sb", "Sb", "Sb", "Sb", "Al", "Al", "Al", "Al", "Sb", "Sb", "Sb", "Sb", "Zr", "Al", "Al", "Al", "Al", "Sb", "Zr", "Zr", "Zr", "Rh", "Rh", "Rh", "Rh", "Rh", "Rh", "Zr", "Zr", "Zr", "Zr", "Zr", "Zr", "Zr", "Zr", "Zr", "Zr", "Zr", "Zr", "Rh", "Rh", "Rh", "Rh", "Rh", "Rh", "Zr", "Zr", "Zr", "Zr", "Zr", "Zr", "Zr", "Zr", "Zr", "Zr", "Zr", "Zr", "Rh", "Rh", "Rh", "Rh", "Rh", "Rh", "Zr", "Zr", "Zr"], "cartesian_positions_angstrom": [[-2.817, -2.174, -14.974], [-5.916, -2.169, -14.975], [-11.609, -7.944, -14.879], [-7.233, -5.142, -14.877], [-10.235, -5.141, -14.884], [-5.864, -7.947, -14.885], [-8.743, -2.179, -13.428], [-4.37, -5.248, -13.232], [-8.74, -7.857, -13.236], [-2.255, -0.712, -12.576], [-2.25, -3.639, -12.576], [-6.488, -3.638, -12.579], [-6.486, -0.711, -12.576], [-4.37, -2.181, -12.434], [-8.74, -5.033, -12.371], [-4.371, -8.068, -12.37], [-6.556, -6.546, -12.159], [-10.924, -6.547, -12.159], [-7.443, -2.175, -10.744], [-1.304, -2.174, -10.742], [-6.64, -8.381, -10.07], [-6.479, -4.712, -10.072], [-11.006, -4.711, -10.069], [-10.849, -8.38, -10.072], [-4.374, -8.738, -8.608], [-8.742, -4.376, -8.602], [-4.373, -4.464, -8.435], [-8.744, -8.649, -8.435], [-4.369, -6.625, -6.912], [-8.74, -6.489, -6.911], [-8.74, -2.185, -7.016], [-4.37, -2.185, -7.007], [-6.555, -2.185, -5.408], [-2.185, -2.185, -5.408], [-6.555, -6.555, -5.408], [-10.925, -6.555, -5.408], [-10.925, -8.74, -3.863], [-6.555, -8.74, -3.863], [-6.555, -4.37, -3.863], [-2.185, -4.37, -3.863], [-4.37, -4.37, -2.318], [-8.74, -4.37, -2.318], [0.0, 0.0, -2.318], [-4.37, 0.0, -2.318], [-4.37, -2.185, -0.772], [-8.74, -2.185, -0.772], [-4.37, -6.555, -0.772], [-8.74, -6.555, -0.772], [-10.925, -6.555, 0.772], [-6.555, -6.555, 0.772], [-6.555, -2.185, 0.772], [-2.185, -2.185, 0.772], [-2.185, -4.37, 2.318], [-6.555, -4.37, 2.318], [-10.925, -8.74, 2.318], [-6.555, -8.74, 2.318], [-4.37, 0.0, 3.863], [0.0, 0.0, 3.863], [-4.37, -4.37, 3.863], [-8.74, -4.37, 3.863], [-8.74, -6.555, 5.408], [-4.37, -6.555, 5.408], [-4.37, -2.185, 5.408], [-8.74, -2.185, 5.408], [-2.178, -2.209, 6.935], [-6.564, -2.238, 6.94], [-10.918, -6.534, 6.934], [-6.564, -6.504, 6.939], [-6.592, -0.023, 8.417], [-6.59, -8.718, 8.416], [-10.83, -4.372, 8.537], [-6.597, -4.371, 8.61], [-4.323, -4.369, 9.979], [-4.415, -0.007, 9.915], [-4.416, -8.732, 9.92], [-8.735, -4.374, 10.276], [-4.182, -2.158, 11.483], [-4.18, -6.578, 11.489], [-8.645, -1.934, 11.726], [-8.647, -6.812, 11.73], [-9.862, -4.375, 13.167], [-2.438, -1.523, 13.404], [-11.186, -7.225, 13.413], [-5.758, -1.496, 13.494], [-5.767, -7.248, 13.491], [-7.076, -4.377, 13.536], [-4.171, -4.388, 14.531], [-8.484, -7.226, 14.681], [-8.479, -1.534, 14.678], [-1.919, -0.032, 15.34], [-6.292, 0.018, 15.343], [-2.01, -2.968, 15.404], [-10.748, -5.787, 15.412], [-6.19, -2.887, 15.613], [-6.197, -5.867, 15.618], [-4.071, -1.416, 16.331], [-4.076, -7.35, 16.331], [-8.514, -4.377, 16.338], [-9.917, -7.273, 17.843], [-1.175, -1.488, 17.842], [-2.608, -4.378, 17.83], [-6.946, -7.357, 17.878], [-6.946, -1.404, 17.878], [-5.621, -4.382, 17.914], [-4.067, -1.436, 19.453], [-8.473, -4.378, 19.476], [-4.068, -7.326, 19.455], [-6.258, -2.915, 20.217], [-10.657, -5.834, 20.194], [-1.891, -0.015, 20.255], [-6.26, -0.003, 20.256], [-1.919, -2.924, 20.198], [-6.26, -5.843, 20.217], [-8.449, -1.488, 21.042], [-4.09, -4.382, 21.032], [-8.45, -7.272, 21.041], [-5.574, -1.481, 22.595], [-9.932, -4.383, 22.577], [-5.572, -7.284, 22.597], [-6.977, -4.382, 22.59], [-11.322, -7.283, 22.592], [-2.581, -1.479, 22.592], [-4.084, -4.385, 24.13], [-8.453, -7.264, 24.168], [-8.454, -1.496, 24.167], [-6.234, -5.85, 24.958], [-6.271, -0.01, 24.886], [-1.945, -2.912, 24.951], [-6.234, -2.912, 24.953], [-10.684, -5.851, 24.953], [-1.906, -0.012, 24.887], [-8.457, -4.379, 25.68], [-4.085, -7.373, 25.811], [-4.085, -1.398, 25.81]]}, "structure_relaxed_in_r2scan": {"lattice_angstrom": [[-8.74, 0.0, 0.0], [-4.37, -8.74, 0.0], [0.282, -2.188, 42.405]], "species": ["Zr", "Zr", "Zr", "Zr", "Zr", "Zr", "Zr", "Zr", "Zr", "Rh", "Rh", "Rh", "Rh", "Al", "Al", "Al", "Rh", "Rh", "Al", "Al", "Sb", "Sb", "Sb", "Sb", "Al", "Al", "Al", "Al", "Sb", "Sb", "Sb", "Sb", "Al", "Al", "Al", "Al", "Sb", "Sb", "Sb", "Sb", "Al", "Al", "Al", "Al", "Sb", "Sb", "Sb", "Sb", "Al", "Al", "Al", "Al", "Sb", "Sb", "Sb", "Sb", "Al", "Al", "Al", "Al", "Sb", "Sb", "Sb", "Sb", "Al", "Al", "Al", "Al", "Sb", "Sb", "Sb", "Sb", "Al", "Al", "Al", "Al", "Sb", "Sb", "Sb", "Sb", "Zr", "Al", "Al", "Al", "Al", "Sb", "Zr", "Zr", "Zr", "Rh", "Rh", "Rh", "Rh", "Rh", "Rh", "Zr", "Zr", "Zr", "Zr", "Zr", "Zr", "Zr", "Zr", "Zr", "Zr", "Zr", "Zr", "Rh", "Rh", "Rh", "Rh", "Rh", "Rh", "Zr", "Zr", "Zr", "Zr", "Zr", "Zr", "Zr", "Zr", "Zr", "Zr", "Zr", "Zr", "Rh", "Rh", "Rh", "Rh", "Rh", "Rh", "Zr", "Zr", "Zr"], "cartesian_positions_angstrom": [[-2.807, -2.196, -14.976], [-5.918, -2.186, -14.98], [-11.642, -7.992, -14.94], [-7.269, -5.126, -14.932], [-10.198, -5.133, -14.939], [-5.828, -7.992, -14.931], [-8.732, -2.187, -13.521], [-4.363, -5.272, -13.339], [-8.738, -7.846, -13.341], [-2.271, -0.712, -12.567], [-2.269, -3.674, -12.576], [-6.454, -3.67, -12.564], [-6.457, -0.706, -12.574], [-4.364, -2.191, -12.412], [-8.736, -5.05, -12.426], [-4.361, -8.066, -12.429], [-6.549, -6.56, -12.118], [-10.92, -6.559, -12.107], [-7.438, -2.188, -10.829], [-1.293, -2.19, -10.829], [-6.627, -8.371, -10.094], [-6.482, -4.748, -10.092], [-10.989, -4.738, -10.09], [-10.858, -8.378, -10.09], [-4.373, -8.724, -8.601], [-8.736, -4.39, -8.6], [-4.366, -4.462, -8.456], [-8.74, -8.652, -8.457], [-4.369, -6.614, -6.912], [-8.74, -6.499, -6.912], [-8.74, -2.186, -7.013], [-4.37, -2.186, -7.003], [-6.555, -2.185, -5.408], [-2.185, -2.185, -5.408], [-6.555, -6.555, -5.408], [-10.925, -6.555, -5.408], [-10.925, -8.74, -3.863], [-6.555, -8.74, -3.863], [-6.555, -4.37, -3.863], [-2.185, -4.37, -3.863], [-4.37, -4.37, -2.318], [-8.74, -4.37, -2.318], [0.0, 0.0, -2.318], [-4.37, 0.0, -2.318], [-4.37, -2.185, -0.772], [-8.74, -2.185, -0.772], [-4.37, -6.555, -0.772], [-8.74, -6.555, -0.772], [-10.925, -6.555, 0.772], [-6.555, -6.555, 0.772], [-6.555, -2.185, 0.772], [-2.185, -2.185, 0.772], [-2.185, -4.37, 2.318], [-6.555, -4.37, 2.318], [-10.925, -8.74, 2.318], [-6.555, -8.74, 2.318], [-4.37, 0.0, 3.863], [0.0, 0.0, 3.863], [-4.37, -4.37, 3.863], [-8.74, -4.37, 3.863], [-8.74, -6.555, 5.408], [-4.37, -6.555, 5.408], [-4.37, -2.185, 5.408], [-8.74, -2.185, 5.408], [-2.184, -2.206, 6.95], [-6.555, -2.233, 6.961], [-10.925, -6.537, 6.949], [-6.556, -6.508, 6.959], [-6.588, -0.018, 8.433], [-6.588, -8.723, 8.43], [-10.855, -4.372, 8.55], [-6.57, -4.373, 8.626], [-4.311, -4.376, 10.079], [-4.407, 0.034, 9.948], [-4.41, -8.776, 9.949], [-8.736, -4.375, 10.264], [-4.216, -2.102, 11.502], [-4.205, -6.644, 11.511], [-8.658, -1.999, 11.77], [-8.648, -6.755, 11.782], [-9.848, -4.38, 13.32], [-2.41, -1.55, 13.41], [-11.135, -7.207, 13.41], [-5.79, -1.518, 13.536], [-5.814, -7.228, 13.526], [-7.03, -4.373, 13.597], [-4.155, -4.378, 14.857], [-8.479, -7.27, 14.812], [-8.476, -1.496, 14.781], [-1.93, -0.051, 15.34], [-6.315, 0.025, 15.346], [-2.012, -2.951, 15.431], [-10.751, -5.809, 15.439], [-6.237, -2.863, 15.652], [-6.249, -5.898, 15.656], [-4.075, -1.435, 16.512], [-4.083, -7.332, 16.504], [-8.556, -4.379, 16.484], [-9.907, -7.292, 17.944], [-1.163, -1.48, 17.928], [-2.574, -4.385, 17.934], [-6.962, -7.33, 17.966], [-6.952, -1.441, 17.958], [-5.63, -4.384, 17.994], [-4.057, -1.43, 19.549], [-8.46, -4.378, 19.558], [-4.062, -7.328, 19.556], [-6.202, -2.912, 20.328], [-10.673, -5.833, 20.334], [-1.873, -0.021, 20.379], [-6.242, 0.008, 20.349], [-1.929, -2.924, 20.323], [-6.203, -5.843, 20.314], [-8.445, -1.506, 21.16], [-4.071, -4.378, 21.183], [-8.435, -7.247, 21.176], [-5.622, -1.456, 22.708], [-9.918, -4.372, 22.702], [-5.605, -7.284, 22.712], [-6.952, -4.378, 22.724], [-11.268, -7.283, 22.708], [-2.548, -1.473, 22.711], [-4.065, -4.373, 24.25], [-8.438, -7.244, 24.236], [-8.451, -1.512, 24.231], [-6.192, -5.852, 25.112], [-6.26, -0.007, 25.066], [-1.952, -2.902, 25.122], [-6.188, -2.904, 25.092], [-10.698, -5.854, 25.1], [-1.889, -0.01, 25.059], [-8.445, -4.378, 25.829], [-4.075, -7.377, 25.95], [-4.081, -1.379, 25.951]]}}, {"contact_face": "(301)", "contact_strains_percent": [2.0, -4.8], "area_angstrom2": 57.3, "formula": "Al25Rh13Sb25Zr25", "electron_barrier_eV": 0.76, "hole_barrier_eV": 0.82, "interface_energy_J_per_m2": 0.16, "rough_electron_barriers_at_the_semiconductors_upper_and_lower_faces_from_the_field_in_its_middle_eV": [0.81, 0.7], "k_mesh": [4, 4, 1], "largest_force_eV_per_angstrom": 0.047, "relaxation_settled": true, "thickest_mixed_layer_angstrom": 1.3, "contact_atoms": 38, "contact_atoms_over_3.6_angstrom_from_the_semiconductors": 20, "structure_from_the_learned_potential": {"lattice_angstrom": [[4.37, 4.37, 0.0], [-8.74, 4.37, 0.0], [1.252, -1.743, 37.468]], "species": ["Zr", "Zr", "Rh", "Zr", "Zr", "Rh", "Zr", "Zr", "Rh", "Zr", "Zr", "Al", "Al", "Al", "Al", "Rh", "Sb", "Sb", "Sb", "Al", "Al", "Al", "Sb", "Sb", "Sb", "Al", "Al", "Al", "Sb", "Sb", "Sb", "Al", "Al", "Al", "Sb", "Sb", "Sb", "Al", "Al", "Al", "Sb", "Sb", "Sb", "Al", "Al", "Al", "Sb", "Sb", "Sb", "Al", "Al", "Al", "Sb", "Sb", "Sb", "Sb", "Al", "Al", "Sb", "Sb", "Zr", "Al", "Sb", "Rh", "Zr", "Zr", "Rh", "Zr", "Zr", "Rh", "Zr", "Zr", "Rh", "Zr", "Zr", "Rh", "Zr", "Zr", "Rh", "Zr", "Zr", "Rh", "Zr", "Zr", "Rh", "Zr", "Zr", "Rh"], "cartesian_positions_angstrom": [[-3.782, 3.647, -15.795], [-6.647, 5.056, -15.813], [0.383, 5.342, -15.225], [-1.326, 1.145, -14.798], [-4.089, 6.914, -14.779], [-5.744, 2.837, -14.11], [1.156, 3.079, -13.903], [-1.808, 4.404, -13.634], [-7.707, 4.844, -13.276], [0.66, 6.165, -12.521], [-5.1, 4.983, -12.552], [3.51, 3.578, -12.324], [-0.857, 2.005, -12.158], [-2.696, 6.859, -12.044], [1.579, 2.252, -11.133], [-0.104, 4.112, -11.082], [-2.723, 4.318, -10.681], [2.316, 4.841, -10.112], [-6.599, 4.267, -9.919], [-0.111, 4.355, -8.651], [-4.35, 4.328, -8.495], [4.337, 4.423, -8.369], [-4.376, 6.528, -6.97], [0.003, 2.273, -6.938], [-4.366, 2.123, -6.997], [-2.185, 2.185, -5.408], [-2.185, 6.555, -5.408], [2.185, 2.185, -5.408], [-2.185, 4.37, -3.863], [-6.555, 4.37, -3.863], [2.185, 4.37, -3.863], [-8.74, 4.37, -2.318], [0.0, 4.37, -2.318], [-4.37, 4.37, -2.318], [0.0, 2.185, -0.772], [-4.37, 2.185, -0.772], [-4.37, 6.555, -0.772], [-2.185, 6.555, 0.772], [-6.555, 6.555, 0.772], [-2.185, 2.185, 0.772], [-6.555, 4.37, 2.318], [2.185, 4.37, 2.318], [-2.185, 4.37, 2.318], [0.0, 4.37, 3.863], [-4.37, 4.37, 3.863], [0.0, 0.0, 3.863], [-4.37, 2.185, 5.408], [-4.37, 6.555, 5.408], [0.0, 2.185, 5.408], [-6.559, 6.438, 6.963], [-2.152, 2.112, 6.897], [-2.223, 6.617, 6.966], [-2.25, 4.352, 8.313], [2.291, 4.276, 8.421], [-6.561, 4.365, 8.697], [0.017, 5.348, 9.866], [-4.144, 3.694, 10.078], [-0.131, 0.134, 10.256], [-1.762, 2.141, 11.462], [-3.96, 6.396, 11.463], [-6.369, 4.298, 11.885], [-1.636, 4.867, 11.961], [1.189, 2.485, 12.639], [-3.776, 3.804, 12.637], [3.739, 4.296, 13.296], [0.703, 5.596, 13.407], [-5.223, 5.927, 13.921], [-2.505, 6.344, 14.24], [-1.178, 3.249, 14.378], [1.731, 3.518, 15.087], [-4.357, 3.745, 15.38], [-7.341, 5.175, 15.402], [-0.234, 5.402, 15.943], [-4.76, 7.06, 16.444], [-1.878, 1.255, 16.466], [-2.098, 7.29, 16.924], [0.573, 3.153, 17.531], [-2.302, 4.584, 17.459], [0.419, 0.433, 18.027], [-4.199, 2.116, 18.555], [-5.636, 4.976, 18.567], [-1.496, 2.292, 19.069], [-3.126, 6.883, 19.572], [2.7, 3.958, 19.58], [-3.317, 4.202, 20.095], [0.763, 1.524, 20.626], [-0.608, 4.402, 20.616], [-5.229, 6.05, 21.099]]}, "structure_relaxed_in_r2scan": {"lattice_angstrom": [[4.37, 4.37, 0.0], [-8.74, 4.37, 0.0], [1.219, -1.803, 37.442]], "species": ["Zr", "Zr", "Rh", "Zr", "Zr", "Rh", "Zr", "Zr", "Rh", "Zr", "Zr", "Al", "Al", "Al", "Al", "Rh", "Sb", "Sb", "Sb", "Al", "Al", "Al", "Sb", "Sb", "Sb", "Al", "Al", "Al", "Sb", "Sb", "Sb", "Al", "Al", "Al", "Sb", "Sb", "Sb", "Al", "Al", "Al", "Sb", "Sb", "Sb", "Al", "Al", "Al", "Sb", "Sb", "Sb", "Al", "Al", "Al", "Sb", "Sb", "Sb", "Sb", "Al", "Al", "Sb", "Sb", "Zr", "Al", "Sb", "Rh", "Zr", "Zr", "Rh", "Zr", "Zr", "Rh", "Zr", "Zr", "Rh", "Zr", "Zr", "Rh", "Zr", "Zr", "Rh", "Zr", "Zr", "Rh", "Zr", "Zr", "Rh", "Zr", "Zr", "Rh"], "cartesian_positions_angstrom": [[-3.741, 3.744, -15.788], [-6.606, 5.152, -15.787], [0.399, 5.436, -15.161], [-1.311, 1.257, -14.766], [-4.119, 7.103, -14.784], [-5.737, 2.956, -14.093], [1.152, 3.148, -13.886], [-1.787, 4.468, -13.598], [-7.68, 4.887, -13.159], [0.658, 6.245, -12.534], [-5.03, 5.059, -12.601], [3.479, 3.688, -12.308], [-0.837, 2.06, -12.104], [-2.69, 6.956, -12.03], [1.605, 2.289, -11.123], [-0.088, 4.154, -11.04], [-2.694, 4.408, -10.67], [2.278, 4.914, -10.074], [-6.592, 4.312, -9.911], [-0.139, 4.323, -8.629], [-4.353, 4.318, -8.498], [4.322, 4.404, -8.392], [-4.375, 6.524, -6.966], [-0.004, 2.24, -6.921], [-4.366, 2.11, -6.986], [-2.185, 2.185, -5.408], [-2.185, 6.555, -5.408], [2.185, 2.185, -5.408], [-2.185, 4.37, -3.863], [-6.555, 4.37, -3.863], [2.185, 4.37, -3.863], [-8.74, 4.37, -2.318], [0.0, 4.37, -2.318], [-4.37, 4.37, -2.318], [0.0, 2.185, -0.772], [-4.37, 2.185, -0.772], [-4.37, 6.555, -0.772], [-2.185, 6.555, 0.772], [-6.555, 6.555, 0.772], [-2.185, 2.185, 0.772], [-6.555, 4.37, 2.318], [2.185, 4.37, 2.318], [-2.185, 4.37, 2.318], [0.0, 4.37, 3.863], [-4.37, 4.37, 3.863], [0.0, 0.0, 3.863], [-4.37, 2.185, 5.408], [-4.37, 6.555, 5.408], [0.0, 2.185, 5.408], [-6.561, 6.454, 6.978], [-2.156, 2.141, 6.908], [-2.218, 6.642, 6.981], [-2.194, 4.38, 8.326], [2.309, 4.304, 8.423], [-6.556, 4.387, 8.72], [0.096, 5.45, 9.947], [-4.129, 3.802, 10.057], [-0.116, 0.116, 10.268], [-1.754, 2.141, 11.444], [-3.934, 6.38, 11.493], [-6.312, 4.184, 12.012], [-1.595, 4.87, 11.982], [1.235, 2.47, 12.594], [-3.718, 3.802, 12.666], [3.814, 4.337, 13.247], [0.735, 5.545, 13.432], [-5.198, 5.966, 13.89], [-2.461, 6.29, 14.309], [-1.153, 3.19, 14.394], [1.76, 3.519, 15.031], [-4.335, 3.757, 15.335], [-7.328, 5.156, 15.413], [-0.187, 5.417, 15.951], [-4.786, 7.045, 16.414], [-1.853, 1.254, 16.508], [-2.076, 7.31, 16.899], [0.596, 3.158, 17.486], [-2.305, 4.581, 17.457], [0.413, 0.419, 18.023], [-4.193, 2.104, 18.569], [-5.611, 4.998, 18.574], [-1.471, 2.344, 19.063], [-3.107, 6.927, 19.546], [2.683, 3.974, 19.611], [-3.304, 4.252, 20.1], [0.756, 1.526, 20.604], [-0.6, 4.416, 20.696], [-5.231, 6.098, 21.123]]}}], "notes_on_the_results": {"notes": ["in cell 1 the two interfaces together are rich in the semiconductor's anions, as the search could choose among a face's endings and add atoms; a real contact with fewer to draw on could have another barrier", "in 1 of its 3 cells the two crystals have mixed, so the interface isn't abrupt: the barrier there is that of the mixed layer found, and not of the contact's own crystal and face, and the interface energy includes the heat of that reaction, as far as this thin cell and short search let it go", "the search could add or remove atoms at the chemical potentials given, as if from a reservoir, and the interface energy includes what that gained; had the two crystals been their only source, with pure elements left over, the same cells would give 0.36 J/m², or less if those elements reacted in turn"]}, "run_times": ["structure search with the learned potential PET-MAD, 4 runs (60 to 172 atoms): 371 to 1,321 s each on 16 vCPUs (AMD EPYC).", "r²SCAN relaxation in our DFT code, 3 runs (88 to 172 atoms): 99 to 527 s each on 16 vCPUs (AMD EPYC).", "r²SCAN single point in our DFT code (172 atoms): 744 s on 60 vCPUs (Intel Xeon).", "r²SCAN single point in our DFT code, 2 runs (88 to 134 atoms): 99 to 220 s each on 16 vCPUs (AMD EPYC)."]}